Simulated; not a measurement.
{"formula": "Li3N", "space_group": "P6/mmm", "property": "the gap in a hybrid made for molecules, with unscreened exchange at long range", "method": {"name": "a long-range corrected hybrid, starting from the crystal as relaxed in r²SCAN", "program": "dft", "settings": {"hybrid": "LC-wPBE"}, "run_in": "LC-ωPBE", "as_run": ["The DFT code calculated the crystal as relaxed in r²SCAN, with no atom moved, in LC-ωPBE, which has no exact exchange at short range and 100% at long range, on PBE."], "in_general": "CAM-B3LYP (Yanai et al., 2004) and LC-ωPBE (Vydrov and Scuseria, 2006) lack a crystal's screening. Spin–orbit coupling and zero-point motion are left out. Allowing for those, in our tests CAM-B3LYP's gaps were 1 to 3 eV too wide in semiconductors and main-group oxides, and LC-ωPBE's 4 to 5, reaching 5 and 7 with partly filled d shells. CAM-B3LYP was within about 1 eV in alkali halides and alkaline-earth fluorides. The DFT code gives the levels and the moments. Our own scripts find the band edges, taking levels between the k-mesh's points from a like hybrid of shorter range."}, "notes": ["The DFT code calculated the crystal as relaxed in r²SCAN, with no atom moved, in LC-ωPBE, which has no exact exchange at short range and 100% at long range, on PBE."], "values": {"band_gap_by_LC-ωPBE_in_eV": 6.68}, "structure": {"cell": {"a": 3.61, "c": 3.856}, "sites": [["Li", "1a", 0, 0, 0], ["Li", "2d", "1/3", "2/3", 0.5], ["N", "1b", 0, 0, 0.5]], "relaxed_in": "r²SCAN", "starting_structure": "a measured one from the Crystallography Open Database"}, "notes_on_the_results": {"notes": ["Band gap (LC-ωPBE): 6.68 eV, indirect, from A to Γ. The least direct gap is 6.93 eV, at Γ. r²SCAN's own gap is 1.48 eV, and its least direct gap is 1.69 eV."]}, "run_times": {"this_calculation": ["LC-ωPBE single point (4 atoms, 448 k-points): 9 s on 16 vCPUs (AMD EPYC).", "The DFT code, double-range-separated hybrid single point with band energies (4 atoms, 448 k-points, bands at 4 k-points): 9 s on 16 vCPUs (AMD EPYC).", "Together these used 4.8 vCPU-minutes."]}}